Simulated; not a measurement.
{"formula": "MnS2", "space_group": "Pa-3", "property": "the elastic constants, and the bulk, shear and Young's moduli", "method": {"name": "small strains, starting from the crystal as relaxed in rVV10", "program": "VASP 6.6.1", "run_in": "rVV10", "as_run": ["VASP strained the relaxed crystal, in rVV10."], "in_general": "The cell is strained slightly along each independent direction, its atoms are relaxed, and the elastic constants are read from the stresses, in the ground state's own method and magnetic order. The moduli are Hill's means for a dense polycrystal at 0 K. They say how a perfect crystal gives at first, and nothing of when it yields or breaks. Our DFT code, VASP or ABINIT gives the forces and stresses, and our own scripts fit the constants to them. Outside our DFT code they also relax the atoms, and they correct VASP's stress for its cutoff.", "caveats": ["The ground state's runs didn't search the filling of the open d or f shell, so a state of lower energy, perhaps with a gap, may have been missed."]}, "notes": ["VASP strained the relaxed crystal, in rVV10."], "structure": {"cell": {"a": 5.591}, "sites": [["Mn", "4a", 0, 0, 0], ["S", "8c", 0.381, 0.381, 0.381]], "relaxed_in": "rVV10", "starting_structure": "a measured one from the Crystallography Open Database"}, "values": {"bulk_modulus_in_GPa": 130, "shear_modulus_in_GPa": 97, "Young's_modulus_in_GPa": 234}, "notes_on_the_results": {"notes": ["Elastic constants in GPa (atoms relaxed under strains of about 2%): C₁₁ = 321, C₁₂ = 34.3, C₄₄ = 74.6.", "A polycrystal, by Hill's mean: bulk modulus 130 GPa, shear modulus 97.3 GPa, Young's modulus 234 GPa, Poisson's ratio 0.20."]}, "run_times": {"this_calculation": ["The learned potential PET-OMat, finite-difference Hessian to precondition DFT's relaxation, 3 runs (12 atoms): 7 to 8 s each on 4 vCPUs (Intel Xeon), summing to 23 s.", "VASP, rVV10 relaxation in a fixed cell for the elastic constants, 3 runs (12 atoms, 11×11×11 k-mesh, spin-polarised): from 14 min (3 steps) to 86 min (4 steps) on 16 vCPUs, summing to 2.8 h.", "Together these used 46 vCPU-hours."]}}